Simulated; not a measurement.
{"formula": "Mn4O7F", "space_group": "Pc", "property": "relaxed structure and formation energy", "method": {"name": "r²SCAN+U (U = 1.7 eV on Mn)", "program": "dft", "known_error": "On oxides and halides with a U in our tests, it missed measured formation enthalpies by 0.03 eV per atom and volumes by 1% on average. Its competing phases and elements may have used any of our builds. Put on one zero, their energies agreed within 0.13 meV per atom in nine of ten, but about one magnetic run in fifty ended in another state."}, "notes": ["A learned potential took the relaxation's first steps, and DFT finished it. No distortion of lower symmetry was looked for, except any that an order of spins or orbitals brings, so the crystal may be unstable against one.", "The hull is built from a list of measured and predicted phases of these elements, in the same method. Most of those were relaxed by a learned potential and then loosely by DFT, which in a few left the potential's cell as it was.", "The energies of the metals with a U, and of O₂, F₂ and Cl₂, each have a shift that is fitted to measured formation enthalpies.", "In our tests on fluorides of Cr and Co, the method favoured the metal's higher valence by about 0.2 eV per metal atom, which bears on the energy above the hull.", "The states at the Fermi level are averaged over about 0.1 eV.", "A label such as Mn1 counts that element's sites, in the structure's order.", "The formation energy is relative to Mn's fitted energy, O₂'s fitted energy and F₂'s fitted energy.", "r²SCAN+U can choose the wrong magnetic order, or give one to a crystal that really has none."], "caution": "Some of these results are doubtful; see the notes after them.", "values": {"formation_energy_eV_per_atom": -1.926, "energy_above_hull_meV_per_atom": 49, "band_gap_eV": 0.0, "states_at_fermi_level_per_eV_per_atom": 0.06, "unenhanced_sommerfeld_coefficient_mJ_per_K2_per_mol_of_atoms": 0.14, "density_g_per_cm3": 5.06, "volume_Å3_per_atom": 9.6, "magnetic_order": "ferromagnetic", "kind_of_order_is_decided_in_this_method": false, "net_moment_μB_per_formula_unit": 13.0, "dimensions_of_bonding": 3, "is_polar": true, "nearest_neighbours_Å": {"Mn–O": 1.83, "Mn–F": 1.95}, "neighbours": {"Mn1": "5 O at 1.83 to 1.92 Å and 1 F at 1.95 Å [MnO₅F octahedron, angles 82 to 97°]", "Mn2 and Mn4": "5 O at 1.85 to 1.99 Å and 1 F at 2.02 to 2.13 Å [MnO₅F octahedron, angles 80 to 101°]", "Mn3": "6 O at 1.87 to 1.94 Å [MnO₆ octahedron, angles 81 to 97°]", "O1, O6 and O7": "3 Mn at 1.83 to 1.92 Å", "O2, O3, O4 and O5": "3 Mn at 1.89 to 1.99 Å", "F": "3 Mn (1 at 1.95, 1 at 2.02 and 1 at 2.13 Å)"}, "shortest_distances_of_other_pairs_Å": {"Mn–Mn": 2.83}, "lowest_mixture_of_other_formulas": [{"formula": "MnO2", "space_group": "P4_2/mnm", "share_of_atoms": 0.875, "formation_energy_eV_per_atom": -1.836, "structure_is_from": "the Materials Project"}, {"formula": "MnF2", "space_group": "P4_2/mnm", "share_of_atoms": 0.125, "formation_energy_eV_per_atom": -2.953, "structure_is_from": "the Materials Project"}], "energy_above_that_mixture_meV_per_atom": 49}, "structure": {"cell": {"a": 4.87, "b": 8.792, "c": 5.382, "beta": 90.29}, "sites": [["Mn", "2a", 0, 0.1149, 0], ["Mn", "2a", -0.0004, 0.3763, 0.5434], ["Mn", "2a", 0.502, 0.1251, 0.7271], ["Mn", "2a", 0.5138, 0.3769, 0.2324], ["O", "2a", 0.1765, 0.236, 0.7642], ["O", "2a", 0.3302, 0.0035, 0.9778], ["O", "2a", 0.3366, 0.4878, 0.4909], ["O", "2a", 0.6726, 0.2555, 0.4897], ["O", "2a", 0.6788, 0.2367, 0.9835], ["O", "2a", 0.8289, 0.0066, 0.7523], ["O", "2a", 0.8364, 0.4845, 0.2729], ["F", "2a", 0.1715, 0.2484, 0.2461]], "relaxed_in": "r²SCAN+U (U = 1.7 eV on Mn)", "before_relaxation": {"source": "a calculated one from the Materials Project", "space_group": "Pc", "cell": {"a": 4.962, "b": 8.924, "c": 5.477, "beta": 90.08}, "sites": [["Mn", "2a", 0, 0.1152, 0], ["Mn", "2a", 0.0012, 0.3769, 0.5398], ["Mn", "2a", 0.5022, 0.1256, 0.7244], ["Mn", "2a", 0.5146, 0.3772, 0.2274], ["O", "2a", 0.1761, 0.2373, 0.7621], ["O", "2a", 0.3305, 0.0044, 0.9764], ["O", "2a", 0.3358, 0.4886, 0.4875], ["O", "2a", 0.6765, 0.2572, 0.4863], ["O", "2a", 0.6794, 0.2382, 0.9804], ["O", "2a", 0.8267, 0.0054, 0.7526], ["O", "2a", 0.8395, 0.4864, 0.2693], ["F", "2a", 0.1723, 0.2496, 0.2478]]}}, "notes_on_the_results": {"notes": ["Through their 5 O and 1 F, Mn1, Mn2 and Mn4 each share edges with 2 Mn, and corners with 8 Mn (Mn–O/F–Mn 126 to 132°). Through its 6 O, Mn3 shares edges with 2 Mn, and corners with 8 Mn (Mn–O–Mn 126 to 130°).", "Another structure of this formula, one from the Materials Project in space group P1, lies 5 meV per atom above the crystal, which counts as a tie, and has nearly the same volume.", "The magnetic order is undecided, since the lowest states are too close to rank with confidence.", "Occupations of the d shells' natural orbitals, out of 1 for each spin, with U = 1.7 eV on Mn: Mn1, majority 0.99 × 3, 0.52, 0.51 and minority 0.31, 0.28, 0.13, 0.12, 0.10; Mn2, majority 0.99, 0.98 × 2, 0.80, 0.55 and minority 0.25, 0.17, 0.09, 0.08 × 2; Mn3, majority 0.99 × 2, 0.98, 0.53, 0.51 and minority 0.30, 0.29, 0.13, 0.11, 0.10; Mn4, majority 0.99 × 3, 0.65, 0.56 and minority 0.26, 0.23, 0.11, 0.09, 0.08.", "The electrons with a U may settle in several states, and this is the lowest that a search found in this cell.", "It has no gap, as the valence and conduction bands overlap, by at least 0.26 eV.", "The crystal comes out as a metal with its U, which suits insulators: a U favours moments, and an order of charges or orbitals that would open a gap can be missed."]}, "run_times": {"relaxation_and_ground_state": ["The learned potential PET-OMat, first guess at the structure, which DFT may not use (24 atoms): 9 s on 4 vCPUs (AMD EPYC).", "r²SCAN+U single point, 12 runs (24 atoms, spin-polarised): from 21 s (24 k-points, light settings) to 44 s (40 k-points) on 4 vCPUs (AMD EPYC), summing to 6.2 min.", "r²SCAN+U single point, 56 runs (spin-polarised): from 19 s (24 atoms, 120 k-points, light settings) to 2.3 min (96 atoms, 36 k-points, light settings) on 16 vCPUs (AMD EPYC), summing to 32 min.", "r²SCAN+U search for the lowest filling of the orbitals, 2 runs (24 atoms, 12 k-points, spin-polarised, light settings): 28 to 55 s each on 4 vCPUs (AMD EPYC).", "r²SCAN+U relaxation, 6 runs (spin-polarised): from 39 s (24 atoms, 72 k-points, 6 steps) to 2.3 min (48 atoms, 42 k-points, 10 steps) on 16 vCPUs (AMD EPYC), summing to 6.5 min.", "r²SCAN+U single point with band energies, 4 runs (24 atoms, 400 k-points, spin-polarised): from 60 s (bands at 15 k-points) to 2.1 min (bands at 282 k-points) on 16 vCPUs (AMD EPYC), summing to 5.4 min.", "Together these used 12 vCPU-hours."]}}